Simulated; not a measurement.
{"material": "amorphous Hf₉₅Zr₅ oxide", "family": "amorphous high-κ oxides", "design": {"base": "Hf", "second": "Zr", "second_percent": 5, "third": null, "third_percent": 0, "fourth": null, "fourth_percent": 0, "nitrogen": 0}, "nominal_atomic_percent": {"Hf": 31.67, "O": 66.67, "Zr": 1.67}, "method": "One cell of this glass, which learned potentials quenched from the melt and DFT then relaxed. One cell's values scatter about the glass's. Springs kept the hot anions from pairing. So fast a quench leaves more disorder than a real glass has, and the composition may really crystallise or unmix. VASP then calculated the cells in r²SCAN+rVV10 at one k-point, without spin. A cell counts as relaxed if no force is over 0.15 eV/Å. A learned potential proposes how the ions follow a strain or a field, and directions in which it slides are pinned. That can leave one cell's modulus a fifth too high. The moduli are Voigt's averages, an upper bound. Neighbours are counted within 1.32 times the cation's usual distance to its three nearest anions, and their means are over the cations. The mean bond length averages each kind of bond's median. The formation energy is from the elements' crystals and molecules, whose runs had their own cutoff and k-meshes, with no correction. The electrons' responses are plain r²SCAN's. The spectrum is of independent electrons on a finer mesh, with the empty bands raised by HSE06's shift. Tauc's line is fitted where α is 30,000 to 200,000 per cm, and no gap is given where it ends well below the cells' lowest transitions. The index is at 633 nm, from ε∞ in a finite field, with that spectrum's dispersion.", "check_against_measurements": {"summary": "Against measurements on dense films and bulk glasses of oxides and oxynitrides, this method's mean error, and its root-mean-square error in a change, were: density 1% low and 5% (45 cases); Young's modulus 18% low and 21% (29 cases); index 1% high and 3% (34 cases); dielectric constant κ 3% low and 37% (76 cases); Tauc gap 13% low and 23% (31 cases, and 1 with no value). Over amorphous materials of all sorts, they were 1% high and 2% for 50 bond lengths, and 1% high and 13% for 53 coordination numbers. No formation energy or thermal conductivity was compared.", "properties": {"density": {"bar": "met", "least_change_taken_as_resolved": "12%"}, "Young's modulus": {"bar": "missed, with an error in a change of 21% (23% among films), against a bar of 11% and 64% for predicting no change", "least_change_taken_as_resolved": "26%"}, "refractive index": {"bar": "missed, with an error in a change of 4.1% among films, against a bar of 3.5% and 19% for predicting no change", "least_change_taken_as_resolved": "7%"}, "dielectric constant κ": {"bar": "missed, with an error in a change of 37% (45% among films), against a bar of 15% and 90% for predicting no change", "least_change_taken_as_resolved": "57%"}, "Tauc gap": {"bar": "missed, with an error in a change of 23%, against a bar of 9% and 39% for predicting no change", "least_change_taken_as_resolved": "26%"}, "mean bond length": {"bar": "missed, with an error in a change of 2.7% among films, against a bar of 2% and 22% for predicting no change", "least_change_taken_as_resolved": "4%"}, "mean coordination number": {"bar": "missed, with an error in a change of 13% (15% among films), against a bar of 10% and 69% for predicting no change", "least_change_taken_as_resolved": "17%"}}}, "atoms_in_the_cell": {"Hf": 31, "O": 66, "Zr": 2}, "density_g_per_cm3": 9.473, "youngs_modulus_gpa": 156.815, "mean_coordination": 6.727, "mean_bond_length_angstrom": 2.122, "formation_energy_ev_per_atom": -3.733, "static_dielectric_constant": 20.813, "refractive_index": 2.124, "tauc_gap_ev": 5.382, "bulk_modulus_gpa": 139.563, "shear_modulus_gpa": 59.728, "electronic_dielectric_constant": 4.378, "hse06_gap_between_levels_at_gamma_ev": 5.461, "failures": [], "structure_from_the_learned_potential": {"cubic_cell_side_angstrom": 10.638, "positions_angstrom": {"Hf": [[0.537, 6.481, 6.432], [3.591, 0.745, 2.329], [8.703, 1.516, 5.378], [0.177, 6.446, 9.673], [0.258, 2.963, 7.854], [8.38, 8.432, 7.766], [5.304, 2.659, 7.928], [8.5, 8.864, 0.946], [3.053, 6.749, 1.073], [3.16, 8.213, 4.604], [0.388, 10.171, 6.737], [5.348, 8.735, 2.162], [6.57, 5.963, 2.837], [0.629, 8.29, 2.324], [3.115, 4.932, 5.709], [0.956, 10.027, 10.261], [10.445, 1.268, 2.679], [5.407, 2.937, 4.535], [8.132, 4.346, 8.142], [8.647, 0.954, 9.055], [3.236, 4.94, 9.014], [8.702, 3.9, 0.682], [6.143, 6.239, 6.279], [7.147, 1.121, 1.934], [3.355, 7.946, 7.723], [1.487, 2.198, 5.064], [8.971, 4.478, 4.443], [4.21, 10.04, 9.925], [1.903, 2.629, 0.218], [5.688, 10.256, 6.876], [4.97, 3.764, 0.973]], "O": [[2.172, 6.757, 9.75], [8.065, 0.128, 0.238], [4.122, 9.725, 3.425], [7.428, 4.999, 10.048], [3.25, 3.094, 4.636], [2.017, 6.406, 4.879], [1.594, 3.702, 9.145], [7.467, 10.27, 8.07], [8.649, 0.529, 3.508], [2.179, 8.798, 1.017], [5.6, 4.207, 2.855], [7.119, 9.722, 2.406], [5.072, 8.858, 8.446], [3.957, 9.405, 6.177], [8.841, 2.21, 1.78], [9.622, 1.253, 7.239], [7.458, 2.879, 4.489], [6.359, 7.816, 3.802], [4.674, 8.161, 0.27], [9.249, 8.308, 2.86], [5.022, 4.874, 5.123], [10.1, 9.904, 8.666], [6.352, 4.36, 7.194], [4.042, 7.212, 2.87], [7.363, 5.719, 4.774], [10.329, 8.138, 0.163], [0.578, 1.331, 9.669], [3.725, 3.858, 7.337], [1.516, 1.363, 6.894], [9.94, 6.05, 5.016], [8.295, 4.94, 2.477], [7.192, 0.099, 5.438], [0.526, 2.781, 1.484], [7.528, 6.456, 7.873], [7.807, 8.182, 9.762], [1.371, 6.516, 2.029], [1.492, 8.961, 3.918], [2.963, 4.734, 0.463], [6.863, 8.335, 6.285], [10.187, 7.458, 7.989], [1.577, 8.43, 6.571], [7.25, 2.329, 8.367], [10.563, 10.273, 1.457], [2.662, 0.616, 0.336], [5.4, 1.512, 3.079], [2.469, 9.465, 8.945], [9.306, 3.028, 9.406], [10.237, 5.059, 8.054], [0.013, 0.571, 4.99], [6.682, 2.725, 0.729], [5.137, 10.604, 1.04], [10.08, 5.228, 0.304], [4.519, 3.386, 9.649], [9.399, 9.095, 5.998], [4.712, 6.342, 8.674], [5.254, 1.634, 6.156], [1.174, 3.927, 6.161], [2.288, 6.001, 7.448], [4.224, 6.951, 6.086], [4.889, 0.731, 8.577], [10.263, 2.835, 4.164], [7.043, 7.392, 1.326], [1.846, 1.148, 3.271], [3.487, 2.608, 1.604], [9.033, 3.521, 6.41], [5.266, 5.769, 0.885]], "Zr": [[6.302, 6.781, 9.954], [7.934, 9.091, 4.386]]}}, "structure_relaxed_by_dft": {"cubic_cell_side_angstrom": 10.588, "positions_angstrom": {"Hf": [[0.517, 6.425, 6.384], [3.579, 0.753, 2.336], [8.683, 1.526, 5.377], [0.213, 6.385, 9.625], [0.229, 2.958, 7.821], [8.377, 8.391, 7.78], [5.263, 2.628, 7.857], [8.462, 8.78, 0.985], [3.075, 6.706, 1.062], [3.146, 8.217, 4.621], [0.409, 10.143, 6.745], [5.341, 8.704, 2.173], [6.342, 5.917, 2.954], [0.639, 8.207, 2.324], [3.124, 4.968, 5.603], [0.948, 9.987, 10.234], [10.421, 1.277, 2.664], [5.396, 2.95, 4.506], [8.069, 4.336, 8.062], [8.581, 0.959, 9.049], [3.205, 4.904, 8.913], [8.544, 3.896, 0.67], [6.114, 6.259, 6.255], [7.126, 1.105, 1.956], [3.297, 7.89, 7.743], [1.497, 2.237, 5.047], [8.915, 4.468, 4.336], [4.202, 10.004, 9.889], [1.955, 2.628, 0.175], [5.679, 10.192, 6.859], [4.965, 3.736, 0.865]], "O": [[2.236, 6.764, 9.66], [8.058, 0.091, 0.275], [4.074, 9.666, 3.414], [7.22, 4.899, 9.97], [3.273, 3.118, 4.596], [1.995, 6.409, 4.815], [1.495, 3.801, 9.123], [7.43, 10.201, 8.087], [8.636, 0.537, 3.505], [2.193, 8.735, 1.035], [5.587, 4.055, 2.752], [7.109, 9.67, 2.434], [5.054, 8.769, 8.431], [3.939, 9.384, 6.175], [8.811, 2.227, 1.766], [9.58, 1.219, 7.24], [7.437, 2.883, 4.462], [6.289, 7.825, 3.887], [4.654, 8.127, 0.27], [9.224, 8.248, 2.88], [5.035, 5.016, 4.866], [10.041, 9.854, 8.667], [6.313, 4.313, 7.036], [4.102, 7.121, 2.867], [7.38, 5.738, 4.79], [10.311, 8.084, 0.175], [0.612, 1.35, 9.592], [3.766, 3.896, 7.216], [1.527, 1.415, 6.89], [9.913, 6.024, 4.929], [8.129, 4.916, 2.456], [7.194, 0.107, 5.458], [0.605, 2.745, 1.473], [7.522, 6.409, 7.836], [7.789, 8.102, 9.762], [1.381, 6.427, 1.991], [1.478, 8.941, 3.901], [2.968, 4.705, 0.419], [6.852, 8.308, 6.308], [10.191, 7.434, 7.985], [1.593, 8.387, 6.529], [7.201, 2.317, 8.29], [10.534, 10.208, 1.476], [2.664, 0.597, 0.345], [5.396, 1.456, 3.128], [2.452, 9.442, 8.908], [9.23, 3.025, 9.359], [10.15, 5.053, 7.982], [0.039, 0.604, 5.009], [6.644, 2.62, 0.647], [5.137, 10.55, 1.054], [9.882, 5.261, 0.272], [4.302, 3.193, 9.565], [9.392, 9.049, 6.009], [4.722, 6.253, 8.601], [5.219, 1.607, 6.112], [1.172, 3.978, 6.112], [2.266, 5.971, 7.385], [4.182, 6.93, 6.08], [4.892, 0.702, 8.526], [10.238, 2.849, 4.129], [6.954, 7.343, 1.403], [1.857, 1.16, 3.288], [3.516, 2.6, 1.593], [9.012, 3.476, 6.382], [5.186, 5.743, 0.889]], "Zr": [[6.232, 6.769, 9.935], [7.928, 9.04, 4.401]]}}, "run_times": ["melt and quench on the learned potential PET-MAD-S 1.6, 4 runs (99 atoms): 4,427 to 6,131 s each on 4 vCPUs (AMD EPYC).", "r²SCAN+rVV10 relaxation in VASP, 6 runs (99 atoms): 254 to 1,139 s each on 16 vCPUs (AMD EPYC, Intel Xeon).", "r²SCAN response to a field in VASP, 4 runs (99 atoms): 843 to 1,996 s each on 16 vCPUs (AMD EPYC, Intel Xeon).", "r²SCAN+rVV10 force constants in VASP, 4 runs (99 atoms): 534 to 1,005 s each on 16 vCPUs (AMD EPYC, Intel Xeon).", "r²SCAN+rVV10 elastic constants in VASP, 6 runs (99 atoms): 823 to 1,295 s each on 16 vCPUs (AMD EPYC, Intel Xeon).", "HSE06 levels in VASP, 4 runs (99 atoms): 173 to 1,068 s each on 16 vCPUs (AMD EPYC, Intel Xeon).", "r²SCAN optical spectrum in VASP, 4 runs (99 atoms): 512 to 818 s each on 16 vCPUs (AMD EPYC, Intel Xeon).", "melt and quench on the learned potential PET-MAD-S 1.6 (with VASP's single points, to correct its pressure), 2 runs (99 atoms): 7,315 to 7,684 s each on 4 vCPUs (AMD EPYC)."]}